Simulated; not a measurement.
{"formula": "HfTa4B6", "space_group": "Cmmm", "property": "orbital make-up of the electronic states", "method": {"name": "r²SCAN, with Löwdin's projections of the states", "program": "our DFT code", "known_error": "In our tests on 61 crystals, our DFT code and VASP agreed within 0.05 eV on a centre and 1 point on a share nine times in ten, but another choice of orbitals often changes a share by 10 to 60% of itself, and typically moves a centre by 0.1 eV, or by 0.3 for an early metal's d and 0.7 for a metal's p."}, "notes": ["Our DFT code projects the states on free atoms' orbitals, made orthogonal by Löwdin's method, and our own script averages over energy, so counts and shares are approximate.", "A shell's centre is the mean energy of the middle 80% of its filled states, over all its element's atoms, and its marks are the means around their 10% and 90% points. Its count includes its share of the bonds, so a formally empty shell has one too.", "Energies are from the Fermi level, and states are counted down to −17 eV. A shell may have gaps between its marks, so its centre is a mean and needn't be a level. Weight in a distant band can pull a mark far out, and the centre too.", "Densities of states are of both spins, and are converged to about 5%, except beside narrow peaks and in dips. Those at the Fermi level are averaged over about 0.1 eV, so beside a steep edge they take in its tail.", "The rest of the states lies in shells that aren't named, such as most elements' outer s, or in no orbital, as between the atoms. Most metals' empty p shells aren't projected on, so their neighbours' counts and shares take in part of that weight.", "These states are calculated without spin–orbit coupling, which would split Hf 5d and Ta 5d."], "structure": {"cell": {"a": 3.153, "b": 22.791, "c": 3.32}, "sites": [["Hf", "2a", 0, 0, 0], ["Ta", "4i", 0, 0.3845, 0], ["Ta", "4j", 0, 0.1947, 0.5], ["B", "4i", 0, 0.2728, 0], ["B", "4j", 0, 0.0832, 0.5], ["B", "4j", 0, 0.4596, 0.5]], "relaxed_in": "r²SCAN", "starting_structure": "a calculated one, made by putting other elements into a structure from the Materials Project or the Crystallography Open Database and relaxing it with the learned potential PET-OMat"}, "values": {"filled_shells": {"Hf 5d": {"electrons_per_atom": 3.1, "centre_eV": -4.47, "lower_mark_eV": -10.3, "upper_mark_eV": -1.4}, "Ta 5d": {"electrons_per_atom": 3.9, "centre_eV": -3.52, "lower_mark_eV": -7.8, "upper_mark_eV": -1.2}, "B 2p": {"electrons_per_atom": 2.5, "centre_eV": -5.07, "lower_mark_eV": -9.5, "upper_mark_eV": -2.6}}, "states_at_the_fermi_level_per_eV_per_atom": 0.15, "mean_states_per_eV_per_atom_in_ranges_from_the_fermi_level": {"−1.5 to 0 eV": 0.19, "−0.3 to 0 eV": 0.12, "0 to 0.3 eV": 0.2, "0 to 1.5 eV": 0.28}, "shares_at_the_fermi_level_percent": {"Ta 5d": 70, "B 2p": 15, "Hf 5d": 11, "the rest": 4}, "states_at_the_fermi_level_per_eV_per_atom_of_its_element": {"Hf 5d": 0.18, "Ta 5d": 0.29, "B 2p": 0.041}}, "ground_state": {"method": "r²SCAN", "program": "our DFT code", "energy_above_hull_meV_per_atom": 12, "magnetic_order": "none"}, "notes_on_the_results": {"notes": ["Within 1.5 eV of the Fermi level the density of states, per eV and atom and averaged over about 0.1 eV, is highest (0.33) at +1.40 eV. Within 1.5 eV of the Fermi level it is lowest (0.12) at −0.15 eV."]}, "run_times": {"this_property": ["Our DFT code, r²SCAN single point with density of states (11 atoms, 11×11×11 k-mesh, 8,820-point k-mesh for the density of states): 31 s on 16 vCPUs (AMD EPYC)."]}}